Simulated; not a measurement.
{"formula": "Rb6RuF12", "space_group": "R-3", "property": "magnetic ordering temperature, exchange couplings and magnons", "method": {"name": "r²SCAN fit to collinear orders' energies, with a classical Monte Carlo", "program": "The DFT code and UppASD 6.0.2", "known_error": "On insulators in our tests, it came within a quarter of the measured ordering temperature for 8 of 17, and was mostly too high."}, "notes": ["These values belong to the calculated collinear order, which may well not be the real one, and another order would have others.", "The couplings are from the energies of collinear orders, with the relaxed crystal held. 6 runs were made, in cells of up to 38 atoms. The k-meshes have 48 to 60 points.", "The Curie–Weiss temperature is much rougher than an ordering temperature, and can have the wrong sign where couplings compete.", "With the same couplings, quantum spins S would have mean-field and Curie–Weiss temperatures (S + 1)/S times as large as these classical ones.", "The remaining notes are on the crystal's structure and ground state.", "r²SCAN can choose the wrong magnetic order, or give one to a crystal that really has none."], "caution": "Some of these results are doubtful; see the notes after them.", "structure": {"cell": {"a": 12.033, "c": 11.03}, "sites": [["Rb", "18f", 0.0272, 0.2352, 0.6441], ["Ru", "3a", 0, 0, 0], ["F", "18f", 0.0208, 0.2266, 0.3962], ["F", "18f", 0.0204, 0.1366, 0.9031]], "relaxed_in": "r²SCAN", "starting_structure": "a calculated one from the Alexandria database"}, "values": {"curie_temperature_K": null}, "ground_state": {"method": "r²SCAN", "program": "dft", "energy_above_hull_meV_per_atom": 70, "magnetic_order": "ferromagnetic", "kind_of_order_is_decided_in_this_method": false}, "notes_on_the_results": {"notes": ["The fit is too poor for any of the figures below to be given as a value. Such a misfit comes from couplings of more than two spins, from orbitals that are filled differently in different orders, or from longer couplings than could be fitted.", "They are fitted to E = −Σ J e·e over pairs of unit vectors, so a positive J favours parallel spins. There is 1 coupling, out to 7.9 Å, which takes in those of longer bonds. The fit misses the energies by 0.95 meV per spin, where those energies span 2.4 meV per spin. The spins are Ru 4.0 μB, by the orders' net moments. In this method it is a metal, whose couplings can reach much further than these cells show, so the fit is rougher than an insulator's.", "The chief couplings in meV, each with the first atom's number of such neighbours: Ru–Ru +0.32 (6 at 7.86 Å).", "All of one atom's couplings add up to: Ru +1.93 meV.", "In the model this order is stable against every small turn, so no spiral, canting or other order lies lower.", "In a classical Monte Carlo (UppASD) it orders at 5.4 K, against 7.5 K in mean field. The Curie–Weiss temperature is +7.5 K.", "Magnons, by UppASD's linear spin-wave theory without anisotropy: their band is 1.9 meV wide, and the stiffness D of ħω = Dq² is 9.6 meV Å², the geometric mean of three principal values that run from 6.5 to 12. That is an exchange stiffness A of 0.03 pJ/m. The higher magnons would be broadened by the electrons' spin flips.", "The remaining notes are on the crystal's structure and ground state.", "The magnetic order is undecided, since the lowest states are too close to rank with confidence.", "The Ru ions lie on a symmetry axis and, by a rough count from the net moment, may have their d level partly filled. Uniform strains that split it led to no clearly lower state, but no run started from a Jahn–Teller distortion that alternates from ion to ion. So r²SCAN could have missed a gap that needs such a distortion, or an order of the orbitals or charges.", "Without a U, the gap in r²SCAN of a compound with moments on an open d shell can be several times too narrow.", "The ground state leaves out spin–orbit coupling, which is strong on Ru, and can change or remove the moments, and with them the order and any gap."]}, "run_times": {"this_property": ["r²SCAN single point, 6 runs (38 atoms, spin-polarised): from 23 s (50 k-points) to 99 s (60 k-points) on 16 vCPUs (Intel Xeon), summing to 6.7 min.", "UppASD, classical Heisenberg Monte Carlo temperature scan with the model's ground state and spin waves (1 spin and 3 couplings per cell, supercells of some thousands of spins): 27 s on 16 vCPUs (AMD EPYC).", "Together these used 1.9 vCPU-hours."]}}